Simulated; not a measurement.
{"formula": "NbI5", "space_group": "P-1", "property": "relaxed structure and ground state", "method": {"name": "SCAN", "program": "VASP 6.6.1", "in_general": "The crystal is relaxed with density functional theory in VASP, a plane-wave PAW code, using SCAN, a meta-GGA functional, with spin. DFT starts from a learned potential's guess (PET-MAD or PET-OMat) where that lies near the starting structure, and from the starting structure too where the guess goes far. A few collinear magnetic orders are tried wherever a moment survives, and the relaxation keeps the starting symmetry unless such an order lowers it. All this is at 0 K, for perfectly ordered crystals, without zero-point energy, spin–orbit coupling, a Hubbard U or long-range dispersion forces. VASP gives the energies, forces and stresses, and our own optimiser moves the atoms and the cell, with the stress corrected for the finite cutoff.", "caveats": ["Spin–orbit coupling, which is left out, may narrow this gap. In our tests on 207 iodides, pooled over methods from PBE and r²SCAN to hybrids and G₀W₀, it took 0.2 eV off the gap in the median, and up to 0.5."]}, "values": {"volume_Å3_per_atom": 40.91, "density_g_per_cm3": 4.92, "formation_energy_eV_per_atom": -0.478, "band_gap_eV": 0.99, "least_direct_gap_eV": 1.1, "magnetic_order": "none"}, "structure": {"cell": {"a": 7.196, "b": 7.775, "c": 10.54, "alpha": 109.05, "beta": 91.2, "gamma": 116.14}, "sites": [["Nb", "2i", 0.1028, 0.2203, 0.223], ["I", "2i", 0.0785, 0.8177, 0.5643], ["I", "2i", 0.1259, 0.6172, 0.8503], ["I", "2i", 0.2399, 0.1848, 0.9566], ["I", "2i", 0.3094, 0.0086, 0.2518], ["I", "2i", 0.4496, 0.5825, 0.3316]], "relaxed_in": "SCAN", "starting_structure": "a measured one from the Crystallography Open Database", "before_relaxation": {"space_group": "P-1", "cell": {"a": 6.977, "b": 7.591, "c": 10.322, "alpha": 109.07, "beta": 90.93, "gamma": 116.17}, "sites": [["Nb", "2i", 0.1066, 0.2243, 0.2242], ["I", "2i", 0.0781, 0.8134, 0.5585], ["I", "2i", 0.1271, 0.6116, 0.8508], ["I", "2i", 0.2483, 0.1893, 0.9545], ["I", "2i", 0.3154, 0.0051, 0.2512], ["I", "2i", 0.4618, 0.5921, 0.3364]]}}, "measured": ["Measured at an unlisted temperature: a = 6.977 Å, b = 7.591 Å, c = 10.322 Å, α = 109.07°, β = 90.93° and γ = 116.17° (Zeitschrift für Naturforschung B 35, 12, 1980; COD 7221145). The relaxed volume is 7.8% larger. In the measured cell, the relaxed fractional coordinates put every atom within 0.09 Å of its measured place."], "notes_on_the_results": {"notes": ["Relaxed NbI₅: space group P-1, 12 atoms in the primitive cell, 40.91 Å³ per atom, 4.92 g/cm³", "Neighbours: Nb has 6 I at 2.65 to 2.96 Å [NbI₆ octahedron, uneven bonds, angles 79 to 103°]. I1 has 1 Nb at 2.65 Å. I2 has 1 Nb at 2.71 Å. I3 has 2 Nb at 2.94 and 2.96 Å (101° apart). I4 has 1 Nb at 2.73 Å. I5 has 1 Nb at 2.66 Å.", "The strongest bonds, judged by their lengths, form separate Nb₂I₁₀ groups, and the shortest contact between those is I–I at 4.05 Å.", "Formation energy: −0.478 eV per atom, from bcc Nb (space group Im-3m) and solid I₂ (space group Cmce).", "Magnetism: no moments survive from a start with parallel spins.", "Band gap (SCAN): 0.99 eV, indirect, from a point near k = (−0.12, 0.1, 0.02) to a point near k = (0.35, 0.15, −0.36). The least direct gap is 1.10 eV, at a point near k = (0.07, −0.04, 0.06). Spin–orbit coupling, which is left out, may narrow this gap. In our tests on 207 iodides, pooled over methods from PBE and r²SCAN to hybrids and G₀W₀, it took 0.2 eV off the gap in the median, and up to 0.5. Here k is in the reciprocal axes of the conventional cell."]}, "run_times": {"this_calculation": ["VASP, SCAN single point (12 atoms, 12 k-points, spin-polarised, light settings): 12 min on 4 vCPUs (AMD EPYC).", "The learned potential PET-OMat, finite-difference Hessian to precondition DFT's relaxation, 2 runs (12 atoms): 7 to 13 s each on 4 vCPUs (AMD EPYC).", "VASP, SCAN relaxation, 2 runs (12 atoms): 8.0 min (48 k-points, 3 steps) and 9.1 min (12 k-points, 10 steps) on 16 vCPUs.", "VASP, SCAN single point with band energies (12 atoms, 24 k-points, bands at 183 k-points): 17 min on 16 vCPUs (AMD EPYC).", "Together these used 9.9 vCPU-hours."]}}